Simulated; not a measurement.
{"formula": "Mg2WRh5B2", "space_group": "P4/mbm", "property": "optical response and colour of a metal", "method": {"name": "r²SCAN", "program": "dft", "known_error": "In our tests on 21 metals, its reflectance near 633 nm missed the measured one by 4 percentage points in the median, but by 19 to 28 in copper, TiN and AuAl₂, and in an earlier test by 38 in VN."}, "notes": ["The spectrum is that of independent particles, without local fields or spin–orbit coupling. The free electrons' damping isn't calculated, but taken as 0.1 eV. The transitions between bands are smeared by 0.1 eV, and their lifetimes, which would smooth peaks and dips, are left out.", "A reflectance is a flat surface's at normal incidence, and the colour is that of its mirror reflection in daylight. They and ε are means over polarisations. The film is free-standing and has that mean ε, and the sunlight is AM1.5G. The sphere is far smaller than the wavelength, and a value for a range is a mean over photon energy. The dip is the lowest clear local minimum from 390 to 750 nm, and its place is only rough.", "The lowest plasmon is taken as the first energy at which ε₁ rises through zero with an ε₂ under 2, or under 5 if that zero is sharp. The strongest peak of energy loss can lie far higher. Over 8 eV ε₁ often grazes zero, so the plasmon can be many eV wide, and another zero could have counted. Its energy hasn't been tested against measurement."], "values": {"unscreened_plasma_energy_of_free_electrons_eV": 3.64, "least_unscreened_plasma_energy_over_polarisations_eV": 2.89, "polarisation_of_plasmon_and_onset": "along c", "lowest_plasmon_eV": 16.82, "interband_onset_eV": null, "reflectance_percent": {"450 nm": 50, "550 nm": 46, "633 nm": 47, "650 nm": 48}, "permittivity_at_633_nm": {"ε1": 4.4, "ε2": 16}, "dip_in_reflectance": {"wavelength_nm": 570, "reflectance_percent": 45}, "interband_ε2": {"0.5 eV": 47, "0.75 eV": 32, "1 eV": 33, "1.25 eV": 26, "1.5 eV": 19, "2 eV": 15, "3 eV": 17, "5 eV": 9.0}, "colour_CIELAB": {"L*": 74, "a*": 1, "b*": -3, "C*": 3}, "sunlight_absorbed_by_an_opaque_piece_percent": 46, "daylight_through_a_10_nm_film_percent": 26, "width_of_hyperbolic_range_eV": 0.0, "absorption_of_a_small_sphere_in_water_um2_per_um3": {"400 to 700 nm": 12, "700 to 1350 nm": 5.6}, "mean_interband_ε2_from_800_to_2500_nm": 30}, "structure": {"cell": {"a": 9.55, "c": 2.882}, "sites": [["Mg", "4g", 0.1775, 0.6775, 0], ["W", "2a", 0, 0, 0], ["Rh", "2c", 0, 0.5, 0.5], ["Rh", "8j", 0.0715, 0.2208, 0.5], ["B", "4g", 0.3793, 0.8793, 0]], "relaxed_in": "r²SCAN", "starting_structure": "a calculated one from the Alexandria database"}, "ground_state": {"method": "r²SCAN", "program": "dft", "energy_above_hull_meV_per_atom": 34, "magnetic_order": "none"}, "notes_on_the_results": {"notes": ["The free electrons' plasma energy is 3.64 eV (2.9 across c and 4.8 along c). The plasmon is given for light polarised along c, where the crystal conducts best. That polarisation's ε₁ first rises through zero at 2.03 eV, but with an ε₂ of 14 that is too damped to count as a plasmon. The lowest zero that is sharp, or has little loss, is the plasmon at 16.82 eV.", "For light polarised along c, the ε₂ of the transitions between bands is already over 1 at 0.3 eV, the lowest energy that is looked at, so no onset is given. A clear window, in which it stays under 1 just above the plasmon, is looked for only where the plasmon lies under 5 eV.", "At 633 nm, by axis, ε is 7.3 + 16i across c and −1.5 + 15i along c. Depending on the polarisation, it reflects 45% across c and 51% along c, a contrast of 6 points.", "The absorption of a small sphere of it in water has no strong, clear peak between 0.5 and 5 eV, but rises to 59 μm² per μm³ by 5 eV. The sphere's plasmon needs ε₁ near −3.5 and a small ε₂.", "From 0.59 eV to 2.02 eV, ε₁ is negative for one polarisation and positive for another, and that is the widest of several such stretches. But to count as hyperbolic it has to be larger in size than ε₂ in both, and no such range is 0.05 eV wide. Within that stretch it comes nearest at 0.92 eV, where ε is 10 + 33i across c and −19 + 37i along c."]}, "run_times": {"this_property": ["r²SCAN single point with independent-particle optics (20 atoms, 256 k-points, 272 bands, k·p interpolation between the k-points): 8.4 min on 4 vCPUs (Intel Xeon)."]}}